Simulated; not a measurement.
{"step": "Mo(NH)(CO)* → Mo(NH)* + CO*", "face": "β-Mo₂N(001)", "about": "Part of a network of reactions for the thermal atomic layer deposition of Mo2N on itself. The slab was cut from the crystal at rev-vdW-DF2's lattice (a = 4.244, c = 7.987 Å), and is 10.3 Å thick, with its lowest 67% of atoms held and Mo and N outermost. In rev-vdW-DF2 it had the lowest surface energy of 12 endings with the film's own formula, of 8 low-index faces that aren't polar, each in its smallest cell. In rev-vdW-DF2's tests of this slab with Cl, CO and an adatom, a finer k-mesh than the energies' moved an energy of adsorption by up to 0.03 eV (1.3%), a wider cell (where the site was the same) by 0.01 eV (0.4%), and more held layers by 0.01 eV (0.6%), where the percentages are of those energies' mean size. In rev-vdW-DF2 3.5% of the bulk crystal's phonon modes are imaginary, down to 125i cm⁻¹, so it may distort, though this slab didn't. By that functional's static energies this ending would take up more N wherever the film is stable, so a lone fragment here binds to a face that would probably be partly covered. Vibrations are taken on a rigid slab, so by the reduced mass the stretch of a bond to one of its N, other than H's, can be a quarter or more too low. The film is taken to be this form of the crystal, though it may grow in another, or be amorphous.", "method": "Plane-wave PAW DFT in our DFT code. rev-vdW-DF2 made the structures and vibrations, from starts that learned potentials proposed, and r²SCAN+rVV10, optB88-vdW and RPBE are single points on those structures. optB88-vdW is close kin to rev-vdW-DF2, so their agreement shows little, and RPBE has no dispersion, so it binds large fragments too weakly. A star marks what is adsorbed. Each fragment is alone in its cell on a clean face, where a film that grows is crowded and rough. Energies are electronic, with no zero-point energy unless they say so. The slab is Mo72N36, with its lowest 72 atoms held, in a cell of 1.08 nm² by 27.5 Å, with a dipole correction. Its k-mesh is 2×2 shifted for structures and 3×3 shifted for energies, which are extrapolated from a Gaussian smearing of 0.2 eV. Each energy had a search for lower electronic states. rev-vdW-DF2's also tested for a magnet, and the other methods have spin only where it found one. Wavenumbers are with the slab held still, so by the reduced mass the stretch of a bond to one of its atoms is too low, by up to about half where that atom is much the lighter. Reactants and products are each at their lowest found, and apart, from runs that aren't among those timed here. Atoms count as bonded within 1.22 times the sum of their covalent radii plus 0.1 Å, and hollows of different stacking aren't told apart.", "search": "The learned potential PET-MAD began 18 scans and 40 guesses with the bonds half made, and refined the lowest, which it also tried at 24 other places. Another learned potential climbed from 32 copies of the lowest tops. DFT tried 2 of the lowest paths, and a lower one may exist. Moves between sites and conformers are taken to be faster than the step. One calculator jumped between all these structures, which is the likely cause of any warning on its trajectory's energy.", "known_errors": ["Against 15 barriers of small molecules on Ru, Rh, Ir and NiAl, derived from measurements (three are those of functionals that match molecular beams, one of them RPBE), the mean absolute error was 0.41 eV (46% of the mean size) in rev-vdW-DF2, 0.50 (55%) in r²SCAN+rVV10, 0.35 (39%) in optB88-vdW and 0.16 (18%) in RPBE. On average rev-vdW-DF2 put the 7 from the gas 0.56 eV (77%) too low, the 5 splittings on the surface 0.29 eV (31%) too low and the 3 recombinations 0.28 eV (22%) too high. In rev-vdW-DF2, 29 differences between them of over 0.2 eV (0.87 on average) were 58% off, and 86% had the right sign. So rev-vdW-DF2 missed our pass mark (0.2 eV and 25%, with differences under 50% off and 85% right in sign). RPBE met it. Trends between faces are barely tested. No measured case had a halogen, a precursor or a large ligand, or was on Mo or a silicide.", "In all 26 whole reactions that were checked against tabulated enthalpies (of metal halides, carbonyls and RuO₄), all four methods put the way from the gaseous precursor to the film too far uphill, by a mean 1.6 to 1.9 eV a molecule (47% to 57% of the mean size). Their spread doesn't show this error, and how it's shared among the steps is unknown.", "A random 162 steps were searched again on PET-MAD alone, about three times as hard and from another seed. In rev-vdW-DF2 its top was over 0.1 eV lower (about 14% of a typical barrier) in 24, and that much higher in 11. Only 10 of the lower ones were converged saddles that lead to the products, and those were at most 0.5 eV lower.", "As a test of the program alone, VASP made r²SCAN+rVV10 single points on the same structures for 1099 steps of smaller fragments without spin. Its barriers differed from our DFT code's by a mean 0.004 eV (0.6% of their mean size), and by at most 0.03."], "outcome": "The top is a saddle that was converged on DFT's forces, with a negative curvature along its mode. DFT relaxations from its two sides gave the structures before and after it. Those could stop at 0.05 eV/Å, so either may be a shelf and no true minimum.", "top_above_the_reactants_eV": {"rev-vdW-DF2": 0.62, "r²SCAN+rVV10": 0.79, "optB88-vdW": 0.63, "RPBE": 0.62, "range": "0.17 eV, 26% of their mean size (0.17 eV without RPBE)"}, "reaction_energy_eV": {"rev-vdW-DF2": 0.41, "r²SCAN+rVV10": 0.68, "optB88-vdW": 0.5, "RPBE": 0.35, "range": "0.33 eV, 68% of their mean size (0.27 eV without RPBE)", "signs": "agree"}, "rates": {"about": "By transition-state theory, at kT/h over the highest in free energy of the top and the two sides, with no tunnelling, diffusion or count of equivalent paths. Where two fragments meet, a constant is per site, and is to be multiplied by both coverages. The adsorbate's atoms vibrate harmonically on a rigid slab, with imaginary modes and those under 50 cm⁻¹ raised to that, which understates the entropy of what is loosely bound.", "°C": [200, 300, 400], "forward": {"rev-vdW-DF2_zero_point_change_to_the_top_eV": -0.05, "rev-vdW-DF2_prefactor_over_the_top_at_300_°C_per_s": "7.7e+12", "log10_rate_constant_per_s": {"rev-vdW-DF2": [6.8, 7.9, 8.7], "r²SCAN+rVV10": [5.0, 6.4, 7.4], "optB88-vdW": [6.6, 7.7, 8.5], "RPBE": [6.8, 7.9, 8.7], "range": [1.8, 1.5, 1.3], "range_without_RPBE": [1.8, 1.5, 1.3]}}, "backward": {"rev-vdW-DF2_zero_point_change_to_the_top_eV": 0.01, "rev-vdW-DF2_prefactor_over_the_top_at_300_°C_per_s": "1.5e+12", "log10_rate_constant_per_s": {"rev-vdW-DF2": [9.9, 10.3, 10.6], "r²SCAN+rVV10": [11.0, 11.2, 11.3], "optB88-vdW": [10.7, 10.9, 11.1], "RPBE": [9.2, 9.7, 10.1], "range": [1.8, 1.5, 1.2], "range_without_RPBE": [1.1, 0.9, 0.7]}}}, "in_rev-vdW-DF2": {"apart": {"Mo(NH)(CO)*": "Mo to 4 Mo and 1 N; C to 1 Mo; O to 1 Mo; N to 2 Mo", "Mo(NH)*": "Mo to 4 Mo; N to 1 Mo", "CO*": "C to 4 Mo; O to 1 Mo"}, "along_the_path": {"before": {"eV_against_the_top_on_the_structures_mesh": -0.18, "parting_Mo1–O3_Å": 2.1, "bonded": "Mo to 3 Mo; C to 4 Mo; N to 1 Mo"}, "top": {"eV_against_the_top_on_the_structures_mesh": 0.0, "parting_Mo1–O3_Å": 2.72, "bonded": "Mo to 3 Mo and 1 N; C to 4 Mo; O to 1 Mo; N to 1 Mo"}, "after": {"eV_against_the_top_on_the_structures_mesh": -0.22, "parting_Mo1–O3_Å": 4.16, "bonded": "Mo to 4 Mo; C to 4 Mo; O to 2 Mo; N to 1 Mo"}}, "at_the_top": {"bonds_to_the_slab_Å": {"Mo1–Mo(s)": [2.23, 2.72, 3.17], "Mo1–N(s)": [2.64], "C2–Mo(s)": [2.18, 2.22, 2.28, 2.33], "O3–Mo(s)": [2.43], "N4–Mo(s)": [2.08]}, "own_bonds_Å": {"C2–O3": 1.31, "Mo1–N4": 1.91, "N4–H5": 1.03}, "bader_charge_e": -1.3, "bader_charges_e": {"Mo1": 0.75, "C2": -0.11, "O3": -1.09, "N4": -1.2, "H5": 0.35}, "work_function_eV": {"clean": 4.15, "with_it": 4.16}, "d_band_centre_of_the_bonded_atoms_when_clean_eV": -0.32, "largest_move_of_a_slab_atom_Å": 0.26, "wavenumbers_cm-1": "38i 96 130 200 207 245 277 391 445 472 521 619 800 1150 3318", "structure_Å": "Mo1 0.00 0.00 1.54; C2 -2.39 -1.84 0.73; O3 -1.69 -2.11 1.81; N4 -0.40 1.86 1.76; H5 -0.04 2.43 2.54; Mo(s) -1.05 -0.38 -0.40; N(s) 0.62 -1.97 -0.11; Mo(s) -0.81 2.56 -0.16; Mo(s) 2.04 -0.31 -0.22; Mo(s) -3.90 -3.31 -0.24; Mo(s) -3.92 -0.55 -0.23; Mo(s) -1.07 -3.29 -0.22"}}, "doubts": ["Some of these results are doubtful; see the notes after them."], "notes_on_the_results": {"doubts": ["Mo(NH)* had the program's warning on its electronic state: density in vacuum."]}, "run_times": ["a search for a fragment's poses with the learned potential PET-MAD (113 atoms): 1,863 s on 16 vCPUs (Intel Xeon).", "a search for a step's saddles with the learned potential PET-MAD (113 atoms): 1,632 s on 16 vCPUs (Intel Xeon).", "rev-vdW-DF2 search for a saddle and its ends in our DFT code, with the learned potential PET-MAD choosing the steps (113 atoms): 809 s on 16 vCPUs (AMD EPYC).", "rev-vdW-DF2 relaxation of a slab in our DFT code (108 atoms): 56 s on 16 vCPUs (AMD EPYC).", "rev-vdW-DF2 single point on a slab in our DFT code, with a search for lower electronic states, 3 runs (108 to 113 atoms): 31 to 1,487 s each on 16 vCPUs (AMD EPYC, Intel Xeon).", "r²SCAN+rVV10 single point on a slab in our DFT code, with a search for lower electronic states, 2 runs (108 to 113 atoms): 227 to 755 s each on 16 vCPUs (AMD EPYC, Intel Xeon).", "optB88-vdW single point on a slab in our DFT code, with a search for lower electronic states, 2 runs (108 to 113 atoms): 95 to 302 s each on 16 vCPUs (Intel Xeon).", "RPBE single point on a slab in our DFT code, with a search for lower electronic states, 2 runs (108 to 113 atoms): 117 to 122 s each on 16 vCPUs (Intel Xeon).", "searches for saddles and their ends with a learned potential, and not DFT (113 atoms): 33 s on one shared H100.", "rev-vdW-DF2 force constants of an adsorbate by finite differences in our DFT code (113 atoms): 601 s on 16 vCPUs (AMD EPYC)."]}